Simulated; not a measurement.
{"formula": "C16H16BrNO2", "space_group": "P-1", "property": "Bader charges", "method": {"name": "r²SCAN+rVV10, with Bader's analysis of the density", "program": "our DFT code", "known_error": "In our tests on over 100 crystals, our DFT code's and VASP's mean charges of an element differed by 0.01 e in the median, and by about 0.3 e at most, in perchlorates, where our DFT code's match a calculation with all the electrons."}, "notes": ["Sites are numbered by element in the order of the structure's list, and are given only where an element's atoms differ by 0.05 e or more.", "A Bader charge is not an oxidation state: in a salt it's usually smaller, and in an alloy it also counts how the atoms share the space.", "Our own script averages the atoms' charges, and gives any maximum of the density on a bond between two like atoms of a non-metal or metalloid to those atoms.", "The remaining notes are on the crystal's structure and ground state.", "In a crystal of molecules, the gap in r²SCAN+rVV10 was typically 35 to 45% narrower than by G₀W₀ in our tests."], "values": {"mean_charges_e": {"C": 0.18, "H": 0.04, "O": -1.12, "N": -1.09, "Br": -0.21}, "charges_of_unlike_sites_e": {"C1": -0.06, "C2": 0.02, "C3": -0.07, "C4": 0.02, "C5": 0.04, "C6": 0.36, "C7": 0.01, "C8": 0.01, "C9": -0.01, "C10": 0.02, "C11": 0.47, "C12": 0.92, "C13": 0.46, "C14": 0.37, "C15": 0.33, "C16": -0.02, "H1": 0.03, "H2": 0.05, "H3": 0.04, "H4": 0.04, "H5": 0.05, "H6": 0.06, "H7": 0.07, "H8": 0.03, "H9": 0.04, "H10": 0.01, "H11": 0.04, "H12": 0.07, "H13": 0.01, "H14": 0.11, "H15": 0.01, "H16": 0.02}, "mean_basin_volumes_Å3": {"C": 8.8, "H": 6.5, "O": 15.0, "N": 10.3, "Br": 35.4}}, "structure": {"cell": {"a": 7.547, "b": 9.303, "c": 9.561, "alpha": 104.84, "beta": 93.64, "gamma": 92.47}, "sites": [["C", "2i", 0.0142, 0.1833, 0.1286], ["C", "2i", 0.078, 0.0861, 0.2215], ["C", "2i", 0.0713, 0.3253, 0.1508], ["C", "2i", 0.1602, 0.1714, 0.3703], ["C", "2i", 0.1952, 0.409, 0.2775], ["C", "2i", 0.274, 0.3097, 0.3661], ["C", "2i", 0.2923, 0.0806, 0.4346], ["C", "2i", 0.2928, 0.6276, 0.1834], ["C", "2i", 0.3407, 0.5038, 0.2346], ["C", "2i", 0.3455, 0.4349, 0.7832], ["C", "2i", 0.3952, 0.3147, 0.8307], ["C", "2i", 0.4059, 0.1244, 0.9309], ["C", "2i", 0.4271, 0.7145, 0.1501], ["C", "2i", 0.4233, 0.6542, 0.6918], ["C", "2i", 0.4742, 0.1385, 0.3991], ["C", "2i", 0.481, 0.5275, 0.7511], ["H", "2i", 0.0241, 0.3884, 0.0761], ["H", "2i", 0.0266, 0.9944, 0.7672], ["H", "2i", 0.0782, 0.8672, 0.9644], ["H", "2i", 0.1144, 0.4868, 0.35], ["H", "2i", 0.1828, 0.0189, 0.1681], ["H", "2i", 0.1547, 0.654, 0.1727], ["H", "2i", 0.2068, 0.4574, 0.7682], ["H", "2i", 0.2642, 0.9618, 0.3864], ["H", "2i", 0.2846, 0.1015, 0.5513], ["H", "2i", 0.3065, 0.3765, 0.479], ["H", "2i", 0.3174, 0.7106, 0.7537], ["H", "2i", 0.373, 0.0051, 0.8878], ["H", "2i", 0.3624, 0.6086, 0.5796], ["H", "2i", 0.3971, 0.1614, 0.0487], ["H", "2i", 0.4486, 0.799, 0.5001], ["H", "2i", 0.4448, 0.9498, 0.6562], ["O", "2i", 0.2889, 0.2047, 0.8596], ["O", "2i", 0.4161, 0.8416, 0.1031], ["N", "2i", 0.4318, 0.2388, 0.3074], ["Br", "2i", 0.0338, 0.7657, 0.5008]], "relaxed_in": "r²SCAN+rVV10", "starting_structure": "a measured one from the Crystallography Open Database"}, "ground_state": {"method": "r²SCAN+rVV10", "program": "our DFT code", "energy_above_hull_meV_per_atom": 252, "magnetic_order": "none"}, "notes_on_the_results": {"notes": ["The remaining notes are on the crystal's structure and ground state.", "Its volume ends 7% smaller than in the measured structure from which it began. The calculation leaves out thermal and zero-point expansion."]}, "run_times": {"this_property": ["Our DFT code, r²SCAN+rVV10 single point with Bader charges (72 atoms, 60 k-points): 59 s on 16 vCPUs (Intel Xeon)."]}}